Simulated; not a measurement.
{"formula": "Cu2SnTe3", "space_group": "Imm2", "property": "relaxed structure and formation energy", "method": {"name": "r²SCAN+rVV10", "program": "dft", "known_error": "On compounds with a large volume per atom in our tests, it missed measured formation enthalpies by 0.06 eV per atom and volumes by 1.7% on average."}, "notes": ["A learned potential took the relaxation's first steps, and DFT finished it. No distortion of lower symmetry was looked for, except any that an order of spins or orbitals brings, so the crystal may be unstable against one.", "The values with spin–orbit coupling rest on a further run, with no atom moved. All the others leave it out.", "The hull is built from a list of measured and predicted phases of these elements, in the same method. Most of those were relaxed by a learned potential and then loosely by DFT, which in a few left the potential's cell as it was.", "In our tests the cohesive energies of 22 transition metals missed by 0.4 eV per atom on average, and a compound carries its elements' errors in proportion.", "The states at the Fermi level are averaged over about 0.1 eV.", "A label such as Te1 counts that element's sites, in the structure's order.", "The formation energy is relative to fcc Cu, grey Sn and trigonal Te.", "r²SCAN+rVV10 puts Cu's and Ag's filled d levels too high, so such a compound's gap is typically 0.6 to 1.1 eV too narrow, and can close."], "values": {"formation_energy_eV_per_atom": -0.15, "energy_above_hull_meV_per_atom": 18, "cohesive_energy_eV_per_atom": 3.36, "band_gap_eV": 0.0, "states_at_fermi_level_per_eV_per_atom": 0.07, "unenhanced_sommerfeld_coefficient_mJ_per_K2_per_mol_of_atoms": 0.16, "density_g_per_cm3": 6.16, "volume_Å3_per_atom": 28.22, "magnetic_order": "none", "formation_energy_with_spin_orbit_eV_per_atom": -0.145, "band_gap_with_spin_orbit_eV": 0.0, "states_at_fermi_level_with_spin_orbit_per_eV_per_atom": 0.07, "dimensions_of_bonding": 3, "is_polar": true, "nearest_neighbours_Å": {"Cu–Te": 2.55, "Sn–Te": 2.78}, "neighbours": {"Cu": "4 Te (2 at 2.55, 1 at 2.56 and 1 at 2.57 Å) [CuTe₄ tetrahedron, angles 108 to 116°]", "Sn": "4 Te (2 at 2.78 and 2 at 2.85 Å) [SnTe₄ tetrahedron, angles 99 to 114°]", "Te1": "2 Cu at 2.57 Å (118° apart) and 2 Sn at 2.85 Å", "Te2": "3 Cu (2 at 2.55 and 1 at 2.56 Å) and 1 Sn at 2.78 Å"}, "lowest_mixture_of_other_formulas": [{"formula": "Cu5Sn2Te7", "space_group": "C2", "share_of_atoms": 0.933, "formation_energy_eV_per_atom": -0.16, "structure_is_from": "the Materials Project"}, {"formula": "SnTe", "space_group": "Fm-3m", "share_of_atoms": 0.067, "formation_energy_eV_per_atom": -0.283, "structure_is_from": "the Materials Project"}], "energy_above_that_mixture_meV_per_atom": 18}, "measured": ["Measured on Cu2SnTe3 (cubic, F-43m): density 6.23 g/cm³.", "Measured on Cu2SnTe3 (cubic, F-43m): density 6.28 g/cm³ (calculated from X-ray cell).", "Measured on Cu2SnTe3 (tetragonal): density 6.21 g/cm³.", "Measured on Cu2SnTe3 (phase not stated): formation enthalpy -118.7 kJ/mol (298 K, EMF)."], "structure": {"cell": {"a": 4.337, "b": 12.916, "c": 6.045}, "sites": [["Cu", "4d", 0, 0.3297, 0], ["Sn", "2a", 0, 0, 0.0269], ["Te", "2b", 0, 0.5, 0.2202], ["Te", "4d", 0, 0.1801, 0.2776]], "relaxed_in": "r²SCAN+rVV10", "before_relaxation": {"source": "a calculated one from the Materials Project", "space_group": "Imm2", "cell": {"a": 4.41, "b": 13.094, "c": 6.114}, "sites": [["Cu", "4d", 0, 0.3297, 0], ["Sn", "2a", 0, 0, 0.0267], ["Te", "2b", 0, 0.5, 0.22], ["Te", "4d", 0, 0.1803, 0.2793]]}}, "notes_on_the_results": {"notes": ["Another structure of this formula, one from the Materials Project in space group Cc, lies 1 meV per atom above the crystal, which counts as a tie, and has nearly the same volume.", "The relaxed crystal is itself among the listed phases, one from the Materials Project, and the Materials Project or the COD lists a sample in its space group.", "No lower state came from starting with parallel spins.", "It has no gap, as the valence and conduction bands overlap, by at least 0.31 eV.", "With spin–orbit coupling it has no gap, as the valence and conduction bands overlap by at least 0.38 eV. Without it there is none, as they overlap by at least 0.31 eV. The two overlaps come from different k-points, so a change in them needn't all be the coupling's."]}, "run_times": {"relaxation_and_ground_state": ["r²SCAN+rVV10 single point, 5 runs (6 atoms): from 9 s (192 k-points, light settings) to 41 s (48 k-points, spin-polarised) on 4 vCPUs, summing to 2.5 min.", "r²SCAN+rVV10 relaxation (6 atoms, 240 k-points, 5 steps): 32 s on 16 vCPUs (Intel Xeon).", "r²SCAN+rVV10 single point with band energies, 2 runs (6 atoms, 243 k-points): 25 s (bands at 220 k-points) and 33 s (bands at 712 k-points) on 16 vCPUs.", "r²SCAN+rVV10 single point with band energies (6 atoms, 243 k-points, bands at 15 k-points): 23 s on 4 vCPUs (AMD EPYC).", "r²SCAN+rVV10 single point with density of states (6 atoms, 135 k-points, 1,080-point k-mesh for the density of states): 11 s on 16 vCPUs (AMD EPYC).", "r²SCAN+rVV10+SOC single point with density of states (6 atoms, 135 k-points, 1,080-point k-mesh for the density of states): 61 s on 16 vCPUs (AMD EPYC).", "r²SCAN+rVV10+SOC single point with band energies (6 atoms, 135 k-points, bands at 12 k-points): 35 s on 16 vCPUs (Intel Xeon).", "Together these used 64 vCPU-minutes."]}}